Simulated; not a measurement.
{"formula": "Ba2MgSnTe5", "space_group": "Cmc2_1", "property": "band gap", "method": {"name": "HSE06, without phonons or spin–orbit coupling, but for the values that name the coupling", "program": "dft", "known_error": "In our tests on 27 semiconductors to which it gave under 1 eV, HSE06 missed the measured gap by 0.2 eV on average."}, "notes": ["The change that spin–orbit coupling makes to the gap is from HSE06 made self-consistent with it.", "The gap with the coupling is the one to compare with measurement.", "In our tests on 16 gaps under 4 eV, HSE06 with the coupling was 0.2 eV narrower than measured on average, and it can be 1 eV narrower in an ionic crystal.", "Coordinates of k are in the reciprocal axes of the conventional cell."], "caution": "Some of these results are doubtful; see the notes after them.", "values": {"band_gap_eV": 0.38, "gap_type": "indirect, but nearly direct", "valence_top_at": "Γ", "conduction_bottom_at": "zone-boundary point k = (0, 1, 0)", "least_direct_gap_eV": 0.41, "least_direct_gap_at": "Γ", "band_gap_with_spin_orbit_eV": 0.19, "least_direct_gap_with_spin_orbit_eV": 0.2}, "structure": {"cell": {"a": 4.453, "b": 21.295, "c": 13.623}, "sites": [["Ba", "4a", 0, 0.1249, 0], ["Ba", "4a", 0, 0.1272, 0.3769], ["Mg", "4a", 0, 0.2284, 0.7241], ["Sn", "4a", 0, 0.4329, 0.1375], ["Te", "4a", 0, 0.0356, 0.7571], ["Te", "4a", 0, 0.2913, 0.3568], ["Te", "4a", 0, 0.3113, 0.0696], ["Te", "4a", 0, 0.3566, 0.6895], ["Te", "4a", 0, 0.4959, 0.9615]], "relaxed_in": "r²SCAN+rVV10", "starting_structure": "a calculated one from the Alexandria database"}, "ground_state": {"method": "r²SCAN+rVV10", "program": "dft", "energy_above_hull_meV_per_atom": 38, "band_gap_eV": 0.09, "band_gap_with_spin_orbit_eV": 0.0, "magnetic_order": "none"}, "notes_on_the_results": {"notes": ["At their nearest, the two edges' k-points lie 0.30 Å⁻¹ apart.", "In so narrow a gap the coupling may have inverted the bands, which this calculation doesn't check.", "The remaining notes are on the crystal's structure and ground state.", "Spin–orbit coupling takes the ground state's density of states at the Fermi level from 0.00 to 0.04 per eV per atom."]}, "run_times": {"this_property": ["HSE06 single point with band energies, 8 runs (18 atoms): from 27 s (10 k-points, bands at 6 k-points) to 54 s (20 k-points, bands at 5 k-points) on 32 vCPUs (AMD EPYC), summing to 5.4 min.", "HSE06+SOC single point (18 atoms, 20 k-points): 3.7 min on 32 vCPUs (AMD EPYC).", "HSE06+SOC single point with band energies, 3 runs (18 atoms, 20 k-points): from 25 min (bands at 5 k-points) to 55 min (bands at 10 k-points) on 8 vCPUs, summing to 1.9 h.", "Together these used 20 vCPU-hours."]}}